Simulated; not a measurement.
{"formula": "FrNiAlF6", "space_group": "Imma", "property": "relaxed structure and formation energy", "method": {"name": "r²SCAN+U (U = 2.4 eV on Ni)", "program": "dft", "known_error": "On oxides and halides with a U in our tests, it missed measured formation enthalpies by 0.03 eV per atom and volumes by 1% on average."}, "notes": ["DFT took every step of the relaxation. No distortion of lower symmetry was looked for, except any that an order of spins or orbitals brings, so the crystal may be unstable against one.", "The values with spin–orbit coupling rest on a further run, with no atom moved and the spins started along c. All the others leave it out.", "The hull is built from a list of measured and predicted phases of these elements, in the same method. Most of those were relaxed by a learned potential and then loosely by DFT, which in a few left the potential's cell as it was.", "The energies of the metals with a U, and of O₂, F₂ and Cl₂, each have a shift that is fitted to measured formation enthalpies.", "In our tests on fluorides of Cr and Co, the method favoured the metal's higher valence by about 0.2 eV per metal atom, which bears on the energy above the hull.", "A label such as F1 counts that element's sites, in the structure's order.", "Our list of phases has no other structure of this formula, so none was compared.", "Nearly all the compounds of Fr from which the hull is built are copies of like elements' compounds, so a missing competing phase is likelier than usual.", "Francium has no stable isotope, so this crystal is radioactive.", "In our tests on five chlorides and bromides, the gap in r²SCAN with a U was up to 1.5 eV too narrow. We have tested no fluoride, whose gap may be several eV too narrow.", "r²SCAN+U can choose the wrong magnetic order, or give one to a crystal that really has none."], "values": {"formation_energy_eV_per_atom": -3.234, "energy_above_hull_meV_per_atom": 0, "band_gap_eV": 5.17, "gap_is_direct": false, "least_direct_gap_eV": 5.19, "density_g_per_cm3": 5.41, "volume_Å3_per_atom": 14.42, "magnetic_order": "antiferromagnetic", "kind_of_order_is_decided_in_this_method": true, "net_moment_μB_per_formula_unit": 0.0, "formation_energy_with_spin_orbit_eV_per_atom": -3.234, "band_gap_with_spin_orbit_eV": 5.12, "dimensions_of_bonding": 3, "is_polar": false, "nearest_neighbours_Å": {"Al–F": 1.8, "Ni–F": 1.98, "Fr–F": 3.04}, "neighbours": {"Fr": "12 F at 3.04 to 3.56 Å [6 more F at 3.72 to 3.75 Å]", "Ni": "6 F (2 at 1.98 and 4 at 2.03 Å) [NiF₆ octahedron]", "Al": "6 F (4 at 1.80 and 2 at 1.83 Å) [AlF₆ octahedron]", "F1": "2 Al at 1.83 Å (149° apart) and 1 Fr at 3.27 Å", "F2": "2 Ni at 1.98 Å (133° apart) and 3 Fr (1 at 3.04 and 2 at 3.56 Å)", "F3": "1 Al at 1.80 Å, 1 Ni at 2.03 Å (Al–F–Ni 139°) and 2 Fr at 3.14 and 3.52 Å"}, "shortest_distances_of_other_pairs_Å": {"Al–Al": 3.53, "Ni–Al": 3.58, "Ni–Ni": 3.63}, "lowest_mixture_of_other_formulas": [{"formula": "FrAlF4", "space_group": "Pnma", "share_of_atoms": 0.667, "formation_energy_eV_per_atom": -3.636, "structure_is_by_analogy": true}, {"formula": "NiF2", "space_group": "P4_2/mnm", "share_of_atoms": 0.333, "formation_energy_eV_per_atom": -2.309, "structure_is_from": "the Materials Project"}], "energy_above_that_mixture_meV_per_atom": -41}, "structure": {"cell": {"a": 7.058, "b": 7.262, "c": 10.13}, "sites": [["Fr", "4e", 0, 0.25, 0.6216], ["Ni", "4a", 0, 0, 0], ["Al", "4c", 0.25, 0.25, 0.25], ["F", "4e", 0, 0.25, 0.299], ["F", "4e", 0, 0.25, 0.9218], ["F", "16j", 0.2054, 0.0744, 0.1292]], "relaxed_in": "r²SCAN+U (U = 2.4 eV on Ni)", "before_relaxation": {"source": "a guess, made by putting other elements into another crystal's structure, with its cell estimated from like compounds, by learned potentials and a fit to DFT's volumes", "space_group": "Imma", "cell": {"a": 7.079, "b": 7.259, "c": 10.133}, "sites": [["Fr", "4e", 0, 0.25, 0.6228], ["Ni", "4a", 0, 0, 0], ["Al", "4c", 0.25, 0.25, 0.25], ["F", "4e", 0, 0.25, 0.2993], ["F", "4e", 0, 0.25, 0.9189], ["F", "16j", 0.2066, 0.073, 0.1281]]}}, "notes_on_the_results": {"notes": ["Through its 6 F, Ni shares corners with 2 Ni (Ni–F–Ni 133°) and 4 Al. Through its 6 F, Al shares corners with 4 Ni and 2 Al (Al–F–Al 149°). That count leaves out Fr.", "The formation energy is relative to bcc Fr (a calculated form, as the solid has never been made), Ni's fitted energy, fcc Al and F₂'s fitted energy.", "The relaxed crystal is itself among the listed phases, one built by analogy with a form of CsNiAlF₆.", "Occupations of the d shells' natural orbitals, out of 1 for each spin, with U = 2.4 eV on Ni: Ni, majority 1.00 × 5 and minority 1.00 × 3, 0.11, 0.08.", "The band gap is indirect, from Γ to the zone-boundary point k = (0.5, 0, 0.5). The least direct gap lies at Γ. Here k is in the reciprocal axes of the conventional cell."]}, "run_times": {"relaxation_and_ground_state": ["r²SCAN+U single point, 7 runs: from 18 s (18 atoms, 3×3×3 k-mesh, light settings) to 82 s (36 atoms, 16 k-points, spin-polarised, light settings) on 4 vCPUs (Intel Xeon), summing to 5.8 min.", "r²SCAN+U single point, 7 runs (spin-polarised): from 13 s (36 atoms, 16 k-points, light settings) to 1.7 min (18 atoms, 144 k-points) on 16 vCPUs, summing to 5.0 min.", "r²SCAN+U relaxation (18 atoms, 48 k-points, spin-polarised, 6 steps): 87 s on 16 vCPUs (Intel Xeon).", "r²SCAN+U single point with band energies, 2 runs (18 atoms, 144 k-points, spin-polarised): 35 s (bands at 78 k-points) and 59 s (bands at 29 k-points) on 16 vCPUs.", "r²SCAN+U single point with band energies (18 atoms, 3×3×3 k-mesh, bands at 11 k-points, spin-polarised): 63 s on 4 vCPUs (Intel Xeon).", "r²SCAN+U+SOC single point with band energies (18 atoms, 3×3×3 k-mesh, bands at 11 k-points): 86 s on 16 vCPUs (Intel Xeon).", "Together these used 3.0 vCPU-hours."]}}